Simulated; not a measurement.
{"formula": "Mo2Rh9Cu", "space_group": "P4/mmm", "property": "orbital make-up of the electronic states", "method": {"name": "r²SCAN, with Löwdin's projections of the states", "program": "our DFT code", "known_error": "In our tests on 61 crystals, our DFT code and VASP agreed within 0.05 eV on a centre and 1 point on a share nine times in ten, but another choice of orbitals often changes a share by 10 to 60% of itself, and typically moves a centre by 0.1 eV, or by 0.3 for an early metal's d and 0.7 for a metal's p."}, "notes": ["Our DFT code projects the states on free atoms' orbitals, made orthogonal by Löwdin's method, and our own script averages over energy, so counts and shares are approximate.", "A shell's centre is the mean energy of the middle 80% of its filled states, over all its element's atoms, and its marks are the means around their 10% and 90% points. Its count includes its share of the bonds, so a formally empty shell has one too.", "Energies are from the Fermi level, and states are counted down to −12 eV, or −17 for Mo 4d. A shell may have gaps between its marks, so its centre is a mean and needn't be a level. Weight in a distant band can pull a mark far out, and the centre too.", "Densities of states are of both spins, and are converged to about 5%, except beside narrow peaks and in dips. Those at the Fermi level are averaged over about 0.1 eV, so beside a steep edge they take in its tail.", "The rest of the states lies in shells that aren't named, such as most elements' outer s, or in no orbital, as between the atoms. Most metals' empty p shells aren't projected on, so their neighbours' counts and shares take in part of that weight."], "values": {"filled_shells": {"Mo 4d": {"electrons_per_atom": 5.0, "centre_eV": -3.45, "lower_mark_eV": -5.7, "upper_mark_eV": -0.9}, "Rh 4d": {"electrons_per_atom": 8.2, "centre_eV": -3.11, "lower_mark_eV": -5.4, "upper_mark_eV": -0.8}, "Cu 3d": {"electrons_per_atom": 9.7, "centre_eV": -2.58, "lower_mark_eV": -4.2, "upper_mark_eV": -1.2}}, "states_at_the_fermi_level_per_eV_per_atom": 0.66, "mean_states_per_eV_per_atom_in_ranges_from_the_fermi_level": {"−1.5 to 0 eV": 1.13, "−0.3 to 0 eV": 0.74, "0 to 0.3 eV": 0.75, "0 to 1.5 eV": 0.97}, "shares_at_the_fermi_level_percent": {"Rh 4d": 74, "Mo 4d": 13, "Cu 3d": 4, "the rest": 9}, "states_at_the_fermi_level_per_eV_per_atom_of_its_element": {"Mo 4d": 0.52, "Rh 4d": 0.65, "Cu 3d": 0.31}}, "structure": {"cell": {"a": 3.816, "c": 11.381}, "sites": [["Mo", "2g", 0, 0, 0.3251], ["Rh", "1c", 0.5, 0.5, 0], ["Rh", "2e", 0, 0.5, 0.5], ["Rh", "2h", 0.5, 0.5, 0.3345], ["Rh", "4i", 0, 0.5, 0.1682], ["Cu", "1a", 0, 0, 0]], "relaxed_in": "r²SCAN", "starting_structure": "a calculated one from the Alexandria database"}, "ground_state": {"method": "r²SCAN", "program": "our DFT code", "energy_above_hull_meV_per_atom": 18, "magnetic_order": "none"}, "notes_on_the_results": {"notes": ["Within 1.5 eV of the Fermi level the density of states, per eV and atom and averaged over about 0.1 eV, is highest (1.48) at −1.40 eV. Within 1.5 eV of the Fermi level it is lowest (0.66) at the Fermi level."]}, "run_times": {"this_property": ["Our DFT code, r²SCAN single point with density of states (12 atoms, 243 k-points, 1,734-point k-mesh for the density of states): 38 s on 16 vCPUs (Intel Xeon)."]}}